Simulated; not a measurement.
{"subject": "Diffusion of the Ti vacancy along the Σ9 (221)[1-10] symmetric tilt boundary of TiN (rock salt)", "series": ["Vacancies, alone or with a guest, diffusing along the Σ9 (221)[1-10] symmetric tilt boundary of TiN (rock salt), in which the moving element changes", "Diffusion of the Ti vacancy along grain boundaries of TiN (rock salt), in which the boundary changes"], "method": "Plane-wave PAW r²SCAN, at a cutoff of 510 eV, with no spin–orbit coupling, zero-point energy, tunnelling or entropy. The periodic cell has 272 sites and one defect, 10.8 Å from its images. Its size is fixed, as are the atoms at its second boundary, 12.6 Å away. The perfect crystal's cell has 128 sites, and meshes that are about as dense. A learned potential proposed the defect's forms and the hops between them, some of several atoms at once, within about 4.5 Å of the boundary. An optimiser of ours then relaxed on r²SCAN's forces the forms that might be lowest, and the forms and saddles of the lowest routes, aiming at 0.03 eV/Å, on 4 k-points and with a Gaussian smearing of 0.25 eV. Those runs had no spin. Hops in which atoms pass from site to site in a ring round the cell were left out. Each relaxed hop was traced from end to end, in steps that move no atom by more than about 1 Å, so a short one may have no points but its ends and its top. No frequencies were calculated. Each energy is a single point on 24 k-points, with a search for lower electronic states, extrapolated from a smearing of 0.15 eV. There the program solves a few k-points and interpolates to the rest, and the search's trials take a coarser mesh. The other methods are such single points on r²SCAN's deciding structures, on 24 k-points, scaled to their own volume of TiN: PBEsol (480 eV, lengths × 0.9931) and RPBE (480 eV, lengths × 1.01). Lengths, charges and moments are r²SCAN's. A route is a chain of hops that carries the defect on without end, at least partly along the named direction, and its migration barrier is its highest point over that defect's lowest form. Of the host's atoms only Ti was sent from site to site, so forms and routes with antisites weren't sought, though any that turned up count. They could raise or lower the barrier. The clean boundary has the crystal's composition, and a strongly bound defect may mean that a real one doesn't. Each migration barrier counts from the lowest state in its own cell, so where the boundary binds the mover it can have a higher one than the crystal and still carry more.", "known_errors": "In random cases without a gap, a second search, twice as hard and on another potential, changed the easiest direction's value by 0.03 eV on average (2% of the mean value), and by over 0.1 eV in 4 of 32, and the other direction's by 0.02 eV on average (1% of the mean value), and by over 0.1 eV in 3 of 32. In tests, mostly of metals' grain boundaries, a new search in a cell of about twice the area changed the easiest direction's value by 0.15 eV on average (8% of the mean value), and by over 0.1 eV in 7 of 12, and the other direction's by 0.13 eV on average (6% of the mean value), and by over 0.1 eV in 3 of 11. One ordered boundary or interface at 0 K isn't a real one, which is more disordered and has many routes.", "lab_check": "Too few measurements could be compared to pass or fail our migration barriers in conducting compounds. The mean error of r²SCAN was 1.56 eV for 3 loosely measured activation energies of guests in films of TiN (205% of their size, with all of ours too high). Such measurements disagree widely, and a film may have open gaps between its grains.", "clean_boundary": {"method": "r²SCAN", "crystal": "rock salt", "sigma": 9, "disorientation_deg": 38.94, "energy_J_m2": 2.4, "excess_volume_A": 0.6, "roomiest_hole_radius_A": 1.98, "roomiest_hole_radius_in_the_bulk_A": 1.83, "repeat_in_coincidence_cells": 2, "found_by": "A search of 5,439 trials on interatomic potentials, ranked by the learned PET-MAD, varied the grains' slide, the boundary's number of atoms and its repeat, at the crystal's composition. r²SCAN relaxed the lowest candidates, and this is the lowest of those that ended soundly, or the simplest that ties with it. Another form lies within 3% of its energy."}, "in_the_perfect_crystal": [{"defect": "the Ti vacancy", "searched": {"PET-MAD": {"starts": 5, "forms": 1, "paths": 2}, "r²SCAN": {"forms": 1, "paths": 1, "further_tops_looked_at": 1}}, "forms": [{"form": "A", "emptiest_Ti_site_before_it_was_emptied": {"neighbours_A": {"N": [2.12, 2.12, 2.12, 2.12, 2.12, 2.12]}, "next_atom_beyond_those_A": 2.99, "Voronoi_volume_A3": 9.5}, "nearest_atom_to_that_site_now_A": 2.18, "over_the_lowest_form_eV": {"r²SCAN": 0.0}}], "main_hops": [{"hop": 1, "between_forms": ["A", "A"], "atoms_that_move_A": [["Ti", 2.84]], "Ti_at_the_top": {"neighbours_A": {"N": [1.86, 1.86, 2.13, 2.13]}, "next_atom_beyond_those_A": 2.47, "Voronoi_volume_A3": 10.8, "Bader_charge_e": 1.8}, "top_over_its_two_ends_eV": {"r²SCAN": [3.87, 3.87]}, "top_over_the_lowest_form_eV": {"r²SCAN": 3.87}}], "lowest_route_in_any_direction": {"hops_in_a_repeat": 1, "repeat_A": 3.0, "highest_hop": 1, "migration_barrier_eV": {"r²SCAN": 3.87, "PBEsol": 4.01, "RPBE": 3.53}}}], "at_the_boundary": [{"defect": "the Ti vacancy", "searched": {"PET-MAD": {"starts": 44, "forms": 81, "paths": 514}, "r²SCAN": {"forms": 25, "paths": 19, "further_tops_looked_at": 24}}, "forms": [{"form": "A", "emptiest_Ti_site_before_it_was_emptied": {"height_A": 0.81, "neighbours_A": {"N": [1.94, 2.0, 2.05, 2.15]}, "next_atom_beyond_those_A": 2.83, "Voronoi_volume_A3": 12.6}, "nearest_atom_to_that_site_now_A": 2.04, "host_atoms_well_off_their_sites": 2, "over_the_lowest_form_eV": {"r²SCAN": 0.0}}, {"form": "B", "emptiest_Ti_site_before_it_was_emptied": {"height_A": 0.81, "neighbours_A": {"N": [1.94, 2.0, 2.05, 2.15]}, "next_atom_beyond_those_A": 2.83, "Voronoi_volume_A3": 12.6}, "nearest_atom_to_that_site_now_A": 2.03, "host_atoms_well_off_their_sites": 1, "over_the_lowest_form_eV": {"r²SCAN": 0.05}}, {"form": "C", "emptiest_Ti_site_before_it_was_emptied": {"height_A": 0.81, "neighbours_A": {"N": [1.94, 2.0, 2.05, 2.15]}, "next_atom_beyond_those_A": 2.83, "Voronoi_volume_A3": 12.6}, "nearest_atom_to_that_site_now_A": 2.04, "host_atoms_well_off_their_sites": 3, "over_the_lowest_form_eV": {"r²SCAN": 0.08}}, {"form": "D", "emptiest_Ti_site_before_it_was_emptied": {"height_A": 2.14, "neighbours_A": {"N": [2.03, 2.1, 2.1, 2.12, 2.12]}, "next_atom_beyond_those_A": 2.88, "Voronoi_volume_A3": 11.0}, "nearest_atom_to_that_site_now_A": 2.07, "host_atoms_well_off_their_sites": 1, "over_the_lowest_form_eV": {"r²SCAN": 0.12}}, {"form": "E", "emptiest_Ti_site_before_it_was_emptied": {"height_A": 0.81, "neighbours_A": {"N": [1.94, 2.0, 2.05, 2.15]}, "next_atom_beyond_those_A": 2.83, "Voronoi_volume_A3": 12.6}, "nearest_atom_to_that_site_now_A": 2.04, "host_atoms_well_off_their_sites": 4, "over_the_lowest_form_eV": {"r²SCAN": 0.13}}, {"form": "F", "emptiest_Ti_site_before_it_was_emptied": {"height_A": 2.14, "neighbours_A": {"N": [2.03, 2.1, 2.1, 2.12, 2.12]}, "next_atom_beyond_those_A": 2.88, "Voronoi_volume_A3": 11.0}, "nearest_atom_to_that_site_now_A": 2.07, "host_atoms_well_off_their_sites": 3, "over_the_lowest_form_eV": {"r²SCAN": 0.15}}, {"form": "G", "emptiest_Ti_site_before_it_was_emptied": {"height_A": 2.14, "neighbours_A": {"N": [2.03, 2.1, 2.1, 2.12, 2.12]}, "next_atom_beyond_those_A": 2.88, "Voronoi_volume_A3": 11.0}, "nearest_atom_to_that_site_now_A": 2.06, "host_atoms_well_off_their_sites": 2, "over_the_lowest_form_eV": {"r²SCAN": 0.16}}, {"form": "H", "emptiest_Ti_site_before_it_was_emptied": {"height_A": 2.14, "neighbours_A": {"N": [2.03, 2.1, 2.1, 2.12, 2.12]}, "next_atom_beyond_those_A": 2.88, "Voronoi_volume_A3": 11.0}, "nearest_atom_to_that_site_now_A": 2.07, "host_atoms_well_off_their_sites": 2, "over_the_lowest_form_eV": {"r²SCAN": 0.22}}, {"form": "I", "emptiest_Ti_site_before_it_was_emptied": {"height_A": 0.81, "neighbours_A": {"N": [1.94, 2.0, 2.05, 2.15]}, "next_atom_beyond_those_A": 2.83, "Voronoi_volume_A3": 12.6}, "nearest_atom_to_that_site_now_A": 2.03, "host_atoms_well_off_their_sites": 4, "over_the_lowest_form_eV": {"r²SCAN": 0.35}}, {"form": "J", "emptiest_Ti_site_before_it_was_emptied": {"height_A": 0.81, "neighbours_A": {"N": [1.94, 2.0, 2.05, 2.15]}, "next_atom_beyond_those_A": 2.83, "Voronoi_volume_A3": 12.6}, "nearest_atom_to_that_site_now_A": 2.04, "host_atoms_well_off_their_sites": 2, "over_the_lowest_form_eV": {"r²SCAN": 0.36}}, {"form": "K", "emptiest_Ti_site_before_it_was_emptied": {"height_A": 0.81, "neighbours_A": {"N": [1.94, 2.0, 2.05, 2.15]}, "next_atom_beyond_those_A": 2.83, "Voronoi_volume_A3": 12.6}, "nearest_atom_to_that_site_now_A": 1.76, "host_atoms_well_off_their_sites": 3, "over_the_lowest_form_eV": {"r²SCAN": 1.24}}, {"form": "L", "emptiest_Ti_site_before_it_was_emptied": {"height_A": 1.37, "neighbours_A": {"N": [2.04, 2.09, 2.11, 2.12, 2.12, 2.19]}, "next_atom_beyond_those_A": 2.74, "Voronoi_volume_A3": 9.3}, "nearest_atom_to_that_site_now_A": 2.11, "host_atoms_well_off_their_sites": 1, "over_the_lowest_form_eV": {"r²SCAN": 1.36}}, {"form": "M", "emptiest_Ti_site_before_it_was_emptied": {"height_A": 0.07, "neighbours_A": {"N": [1.98, 2.06, 2.07, 2.13, 2.14]}, "next_atom_beyond_those_A": 2.88, "Voronoi_volume_A3": 10.8}, "nearest_atom_to_that_site_now_A": 2.13, "host_atoms_well_off_their_sites": 1, "over_the_lowest_form_eV": {"r²SCAN": 1.57}}, {"form": "N", "emptiest_Ti_site_before_it_was_emptied": {"height_A": 0.07, "neighbours_A": {"N": [1.98, 2.06, 2.07, 2.13, 2.14]}, "next_atom_beyond_those_A": 2.88, "Voronoi_volume_A3": 10.8}, "nearest_atom_to_that_site_now_A": 2.13, "host_atoms_well_off_their_sites": 2, "over_the_lowest_form_eV": {"r²SCAN": 1.59}}, {"form": "O", "emptiest_Ti_site_before_it_was_emptied": {"height_A": 1.37, "neighbours_A": {"N": [2.04, 2.09, 2.11, 2.12, 2.12, 2.19]}, "next_atom_beyond_those_A": 2.74, "Voronoi_volume_A3": 9.3}, "nearest_atom_to_that_site_now_A": 2.07, "host_atoms_well_off_their_sites": 2, "over_the_lowest_form_eV": {"r²SCAN": 1.69}}], "main_hops": [{"hop": 1, "between_forms": ["A", "B"], "atoms_that_move_A": [["N", 1.38]], "N_at_the_top": {"height_A": 0.01, "neighbours_A": {"Ti": [1.92]}, "next_atom_beyond_those_A": 2.36, "Voronoi_volume_A3": 12.8, "Bader_charge_e": -1.69}, "top_over_its_two_ends_eV": {"r²SCAN": [0.49, 0.44]}, "top_over_the_lowest_form_eV": {"r²SCAN": 0.49}}, {"hop": 2, "between_forms": ["B", "J"], "atoms_that_move_A": [["N", 1.45]], "N_at_the_top": {"height_A": 0.08, "neighbours_A": {"Ti": [1.88]}, "next_atom_beyond_those_A": 2.43, "Voronoi_volume_A3": 12.9, "Bader_charge_e": -1.66}, "top_over_its_two_ends_eV": {"r²SCAN": [0.67, 0.36]}, "top_over_the_lowest_form_eV": {"r²SCAN": 0.72}}, {"hop": 3, "between_forms": ["K", "A"], "atoms_that_move_A": [["Ti", 1.65]], "Ti_at_the_top": {"height_A": 0.09, "neighbours_A": {"N": [1.94, 2.0, 2.17]}, "next_atom_beyond_those_A": 2.59, "Voronoi_volume_A3": 13.7, "Bader_charge_e": 1.79, "moment_muB": 0.32}, "top_over_its_two_ends_eV": {"r²SCAN": [0.15, 1.39]}, "top_over_the_lowest_form_eV": {"r²SCAN": 1.39}}, {"hop": 4, "between_forms": ["J", "K"], "atoms_that_move_A": [["Ti", 1.72]], "Ti_at_the_top": {"height_A": 0.05, "neighbours_A": {"N": [1.93, 2.02, 2.14]}, "next_atom_beyond_those_A": 2.62, "Voronoi_volume_A3": 13.7, "Bader_charge_e": 1.8, "moment_muB": 0.35}, "top_over_its_two_ends_eV": {"r²SCAN": [1.09, 0.22]}, "top_over_the_lowest_form_eV": {"r²SCAN": 1.46}}, {"hop": 5, "between_forms": ["L", "O"], "atoms_that_move_A": [["Ti", 1.73]], "Ti_at_the_top": {"height_A": 1.38, "neighbours_A": {"N": [2.07, 2.25, 2.31]}, "next_atom_beyond_those_A": 2.54, "Voronoi_volume_A3": 13.1, "Bader_charge_e": 1.5, "moment_muB": 0.54}, "top_over_its_two_ends_eV": {"r²SCAN": [1.02, 0.69]}, "top_over_the_lowest_form_eV": {"r²SCAN": 2.38}}, {"hop": 6, "between_forms": ["L", "B"], "atoms_that_move_A": [["Ti", 2.54]], "Ti_at_the_top": {"height_A": 0.56, "neighbours_A": {"N": [1.84, 1.9]}, "next_atom_beyond_those_A": 2.24, "Voronoi_volume_A3": 13.3, "Bader_charge_e": 1.68, "moment_muB": 0.24}, "top_over_its_two_ends_eV": {"r²SCAN": [1.27, 2.58]}, "top_over_the_lowest_form_eV": {"r²SCAN": 2.63}}, {"hop": 7, "between_forms": ["M", "B"], "atoms_that_move_A": [["Ti", 3.06]], "Ti_at_the_top": {"height_A": 0.15, "neighbours_A": {"N": [1.95, 2.0]}, "next_atom_beyond_those_A": 2.35, "Voronoi_volume_A3": 13.6, "Bader_charge_e": 1.66, "moment_muB": 0.68}, "top_over_its_two_ends_eV": {"r²SCAN": [1.28, 2.79]}, "top_over_the_lowest_form_eV": {"r²SCAN": 2.84}}, {"hop": 8, "between_forms": ["N", "F"], "atoms_that_move_A": [["Ti", 2.81], ["N", 1.36]], "Ti_at_the_top": {"height_A": 0.9, "neighbours_A": {"N": [1.91, 2.0]}, "next_atom_beyond_those_A": 2.6, "Voronoi_volume_A3": 13.6, "Bader_charge_e": 1.53}, "top_over_its_two_ends_eV": {"r²SCAN": [1.33, 2.77]}, "top_over_the_lowest_form_eV": {"r²SCAN": 2.92}}], "lowest_route_along_[1-10]": {"hops_in_a_repeat": 8, "repeat_A": {"[1-10]": 5.98, "[11-4]": 0.0}, "highest_hop": 4, "migration_barrier_eV": {"r²SCAN": 1.46, "PBEsol": 1.43, "RPBE": 1.42}}, "lowest_route_along_[11-4]": {"highest_hop": 8, "migration_barrier_eV": {"r²SCAN": 2.92, "PBEsol": 2.99, "RPBE": 2.86}}}], "result": {"in the perfect crystal": {"migration_barrier_eV": {"r²SCAN": 3.87, "PBEsol": 4.01, "RPBE": 3.53}}, "along [1-10]": {"migration_barrier_eV": {"r²SCAN": 1.46, "PBEsol": 1.43, "RPBE": 1.42}}, "along [11-4]": {"migration_barrier_eV": {"r²SCAN": 2.92, "PBEsol": 2.99, "RPBE": 2.86}}, "segregation_energy_eV_negative_if_bound": {"r²SCAN": -1.02, "PBEsol": -1.0, "RPBE": -1.01}, "easiest_top_over_the_lowest_state_in_the_perfect_crystal_eV": {"r²SCAN": 0.44, "PBEsol": 0.43, "RPBE": 0.41}, "easiest_direction_less_the_perfect_crystal_eV": {"r²SCAN": -2.41, "PBEsol": -2.59, "RPBE": -2.12}, "agreement": "The methods agree on the sign. In r²SCAN, PBEsol and RPBE the migration barrier is lower along the boundary. They span 0.47 eV, or 18% of the largest.", "with_the_segregation_energy_counted": {"about": "That difference plus the segregation energy is the change in the activation energy of the flux that this defect carries, while it's dilute and in equilibrium with the perfect crystal. A strongly bound one soon fills its sites, and then gains less. Another defect may carry more.", "easiest_direction_less_the_perfect_crystal_eV": {"r²SCAN": -3.43, "PBEsol": -3.59, "RPBE": -3.13}, "agreement": "The methods agree on the sign. In r²SCAN, PBEsol and RPBE that flux has a lower activation energy along the boundary. They span 0.46 eV, or 13% of the largest."}, "log10_rates": {"about": "The common logarithm of (kT/h) exp(−E/kT), per second, with that migration barrier as E. The prefactor is assumed, and entropies and correlation are left out, so it may be off by a few powers of ten. It's for a defect that is already there.", "at_100_C": {"easiest direction": {"r²SCAN": -6.8, "PBEsol": -6.4, "RPBE": -6.3, "spread": 0.5}, "perfect crystal": {"r²SCAN": -39.4, "PBEsol": -41.3, "RPBE": -34.8, "spread": 6.5}}, "at_400_C": {"easiest direction": {"r²SCAN": 2.2, "PBEsol": 2.4, "RPBE": 2.5, "spread": 0.3}, "perfect crystal": {"r²SCAN": -15.8, "PBEsol": -16.9, "RPBE": -13.3, "spread": 3.6}}}}, "structures": {"of": "the Ti vacancy, at the boundary, relaxed in r²SCAN", "cell_A": [[5.9852, 8.9778, 0.0], [-5.9852, 8.9778, 0.0], [0.0, 0.0, 25.1894]], "boundary_at_z_A": 12.59, "symbols": "N N N N N N N N N N N N N N N N Ti Ti Ti Ti Ti Ti Ti Ti Ti Ti Ti Ti Ti Ti Ti Ti N N N N N N N N N N N N N N N N N N N N N N N N N N N N N N N N N N N N N N N N N N N N N N N N N N N N N N N N N N N N N N N N N N N N N N N N N N N N N N N N N N N N N N N N N N N N N N N N N N N N N N N N N N N N N N N N N N N N N N N N Ti Ti Ti Ti Ti Ti Ti Ti Ti Ti Ti Ti Ti Ti Ti Ti Ti Ti Ti Ti Ti Ti Ti Ti Ti Ti Ti Ti Ti Ti Ti Ti Ti Ti Ti Ti Ti Ti Ti Ti Ti Ti Ti Ti Ti Ti Ti Ti Ti Ti Ti Ti Ti Ti Ti Ti Ti Ti Ti Ti Ti Ti Ti Ti Ti Ti Ti Ti Ti Ti Ti Ti Ti Ti Ti Ti Ti Ti Ti Ti Ti Ti Ti Ti Ti Ti Ti Ti Ti Ti Ti Ti Ti Ti Ti Ti Ti Ti Ti Ti Ti Ti Ti Ti Ti Ti Ti Ti Ti Ti Ti Ti Ti Ti Ti Ti Ti Ti Ti", "lowest_form_A": [[2.98, 4.45, 0.02], [4.49, 6.99, 0.69], [3.0, 0.48, 1.34], [0.03, 0.4, 1.38], [3.02, 0.4, 23.81], [0.0, 0.48, 23.84], [1.49, 6.99, 24.5], [5.97, 4.45, 25.17], [2.98, 13.43, 0.02], [4.49, 15.97, 0.69], [3.0, 9.46, 1.34], [0.03, 9.38, 1.38], [3.02, 9.38, 23.81], [0.0, 9.46, 23.84], [1.49, 15.97, 24.5], [5.97, 13.43, 25.17], [4.51, 8.87, 0.07], [3.05, 2.56, 0.81], [1.46, 4.84, 1.36], [4.5, 5.07, 1.37], [1.5, 5.07, 23.82], [4.45, 4.84, 23.83], [0.05, 2.56, 24.38], [1.52, 8.87, 25.12], [4.51, 17.85, 0.07], [3.05, 11.54, 0.81], [1.46, 13.82, 1.36], [4.5, 14.05, 1.37], [1.5, 14.05, 23.82], [4.45, 13.82, 23.83], [0.05, 11.54, 24.38], [1.52, 17.85, 25.12], [1.55, 2.98, 2.07], [4.43, 3.0, 2.08], [2.97, 5.49, 2.76], [0.01, 5.47, 2.76], [4.49, 7.98, 3.48], [1.5, 7.97, 3.49], [3.0, 1.49, 4.16], [0.01, 1.49, 4.17], [1.49, 3.98, 4.88], [4.5, 3.97, 4.89], [2.99, 6.47, 5.6], [0.0, 6.47, 5.6], [1.5, -0.02, 6.28], [4.49, -0.02, 6.28], [2.99, 2.48, 6.98], [-0.0, 2.48, 7.0], [4.48, 4.98, 7.7], [1.5, 4.98, 7.7], [2.99, 7.46, 8.42], [5.99, 7.46, 8.43], [1.51, 0.98, 9.09], [4.48, 0.98, 9.09], [2.99, 3.48, 9.85], [0.01, 3.46, 9.83], [4.56, 5.95, 10.52], [1.42, 5.95, 10.52], [2.99, 8.48, 11.21], [6.02, 8.46, 11.26], [4.51, 2.01, 13.28], [-0.02, 4.52, 12.58], [2.99, 4.53, 12.61], [1.48, 2.02, 13.27], [2.99, 8.54, 13.93], [6.0, 8.58, 13.97], [4.42, 6.0, 14.68], [1.56, 6.0, 14.68], [2.99, 3.53, 15.39], [6.01, 3.54, 15.35], [1.48, 1.02, 16.08], [4.5, 1.02, 16.08], [2.99, 7.51, 16.76], [5.99, 7.5, 16.76], [4.49, 5.01, 17.51], [1.5, 5.01, 17.51], [2.99, 2.51, 18.2], [5.98, 2.51, 18.2], [4.49, 0.01, 18.88], [1.5, 0.02, 18.88], [2.99, 6.49, 19.6], [5.98, 6.49, 19.6], [1.51, 3.99, 20.3], [4.48, 4.0, 20.31], [3.0, 1.5, 21.02], [0.0, 1.5, 21.02], [4.49, 7.99, 21.7], [1.5, 7.99, 21.7], [3.0, 5.48, 22.43], [5.96, 5.5, 22.43], [1.44, 3.01, 23.1], [4.54, 2.98, 23.12], [1.55, 11.96, 2.07], [4.43, 11.98, 2.08], [2.97, 14.47, 2.76], [0.01, 14.44, 2.76], [4.49, 16.95, 3.49], [1.5, 16.95, 3.49], [3.0, 10.46, 4.17], [0.01, 10.46, 4.17], [1.49, 12.95, 4.89], [4.5, 12.95, 4.89], [2.99, 15.44, 5.59], [0.0, 15.45, 5.6], [1.5, 8.96, 6.3], [4.49, 8.96, 6.3], [2.99, 11.46, 7.0], [0.0, 11.46, 7.0], [4.47, 13.95, 7.7], [1.51, 13.95, 7.71], [2.99, 16.44, 8.43], [5.98, 16.44, 8.43], [1.49, 9.94, 9.1], [4.5, 9.94, 9.1], [2.99, 12.46, 9.81], [-0.01, 12.44, 9.83], [4.54, 14.94, 10.51], [1.45, 14.94, 10.52], [2.99, 17.65, 11.23], [5.95, 17.44, 11.26], [4.53, 10.9, 11.87], [0.02, 13.5, 12.58], [2.99, 13.25, 12.62], [1.46, 10.9, 11.88], [2.99, 17.56, 13.99], [5.97, 17.56, 13.97], [4.5, 14.98, 14.77], [1.48, 14.98, 14.77], [2.99, 12.49, 15.33], [5.96, 12.51, 15.35], [1.51, 10.0, 16.07], [4.48, 10.0, 16.08], [2.99, 16.48, 16.76], [5.98, 16.48, 16.76], [4.5, 13.99, 17.5], [1.49, 13.99, 17.5], [2.99, 11.5, 18.19], [5.98, 11.49, 18.2], [4.49, 8.99, 18.9], [1.5, 8.99, 18.9], [2.99, 15.47, 19.59], [5.98, 15.47, 19.6], [1.51, 12.97, 20.3], [4.48, 12.97, 20.31], [3.0, 10.48, 21.02], [0.0, 10.48, 21.02], [4.49, 16.97, 21.7], [1.5, 16.97, 21.7], [3.0, 14.46, 22.42], [5.96, 14.48, 22.43], [1.44, 11.98, 23.11], [4.54, 11.96, 23.12], [5.93, 7.44, 2.14], [3.05, 7.5, 2.14], [1.48, 0.99, 2.69], [4.52, 1.01, 2.73], [5.98, 3.46, 3.41], [2.99, 3.51, 3.54], [1.49, 5.97, 4.16], [4.49, 5.96, 4.18], [0.01, 8.46, 4.87], [2.99, 8.46, 4.89], [4.49, 1.98, 5.58], [1.49, 1.98, 5.58], [0.01, 4.46, 6.27], [2.99, 4.5, 6.32], [1.49, 6.97, 7.01], [4.49, 6.97, 7.01], [0.03, 0.48, 7.69], [2.99, 0.46, 7.7], [4.49, 2.99, 8.41], [1.5, 2.99, 8.41], [-0.02, 5.43, 9.05], [2.99, 5.47, 9.18], [4.47, 7.92, 9.88], [1.52, 7.92, 9.88], [6.06, 1.45, 10.44], [2.99, 1.5, 10.33], [1.51, 4.08, 11.23], [4.47, 4.08, 11.23], [4.45, 0.14, 12.67], [1.53, 0.14, 12.67], [2.99, 6.41, 13.43], [4.52, 3.96, 13.97], [1.46, 3.96, 13.97], [2.99, 1.59, 14.68], [0.08, 1.55, 14.73], [4.53, 8.01, 15.29], [1.45, 8.01, 15.3], [0.07, 5.52, 16.05], [2.99, 5.48, 16.14], [4.5, 3.03, 16.79], [1.49, 3.03, 16.79], [6.02, 0.52, 17.46], [3.0, 0.53, 17.47], [1.49, 7.0, 18.19], [4.5, 7.0, 18.19], [5.98, 4.52, 18.88], [3.0, 4.5, 18.9], [1.5, 1.99, 19.61], [4.49, 1.99, 19.61], [5.98, 8.49, 20.29], [3.0, 8.49, 20.31], [1.49, 5.97, 21.03], [4.48, 5.99, 21.04], [6.0, 3.53, 21.65], [2.98, 3.48, 21.77], [1.53, 1.02, 22.46], [4.47, 1.0, 22.49], [0.06, 7.5, 23.05], [2.94, 7.45, 23.05], [5.93, 16.42, 2.14], [3.05, 16.47, 2.13], [1.48, 9.97, 2.7], [4.52, 9.99, 2.73], [5.98, 12.44, 3.41], [2.99, 12.5, 3.54], [1.49, 14.95, 4.16], [4.49, 14.93, 4.18], [-0.0, 17.44, 4.87], [2.99, 17.45, 4.9], [4.48, 10.95, 5.58], [1.5, 10.95, 5.58], [0.0, 13.43, 6.27], [2.99, 13.46, 6.33], [1.5, 15.94, 7.02], [4.49, 15.94, 7.01], [-0.03, 9.46, 7.69], [2.99, 9.47, 7.72], [4.5, 11.96, 8.41], [1.49, 11.96, 8.42], [0.01, 14.4, 9.05], [2.99, 14.49, 9.21], [4.46, 16.95, 9.89], [1.52, 16.95, 9.89], [5.91, 10.43, 10.44], [2.99, 10.48, 10.54], [4.44, 12.86, 11.26], [1.54, 12.86, 11.26], [5.92, 15.36, 11.77], [4.5, 9.06, 12.53], [1.49, 9.06, 12.53], [0.07, 15.36, 11.77], [4.46, 13.24, 13.98], [1.53, 13.24, 13.98], [2.99, 10.46, 14.81], [-0.09, 10.53, 14.74], [4.47, 16.89, 15.28], [1.52, 16.89, 15.28], [-0.08, 14.5, 16.05], [2.99, 14.47, 16.1], [4.49, 12.02, 16.76], [1.5, 12.02, 16.76], [5.96, 9.49, 17.46], [2.99, 9.49, 17.5], [1.51, 15.98, 18.17], [4.48, 15.98, 18.17], [5.98, 13.49, 18.88], [3.0, 13.46, 18.94], [1.49, 10.98, 19.6], [4.49, 10.98, 19.6], [5.98, 17.47, 20.29], [3.0, 17.46, 20.32], [1.49, 14.95, 21.0], [4.49, 14.97, 21.02], [5.98, 12.51, 21.65], [2.98, 12.45, 21.78], [1.52, 10.0, 22.46], [4.48, 9.98, 22.5], [0.06, 16.48, 23.05], [2.94, 16.43, 23.05]], "top_of_the_easiest_route_A": [[2.98, 4.45, 0.02], [4.49, 6.99, 0.69], [3.0, 0.48, 1.34], [0.03, 0.4, 1.38], [3.02, 0.4, 23.81], [0.0, 0.48, 23.84], [1.49, 6.99, 24.5], [5.97, 4.45, 25.17], [2.98, 13.43, 0.02], [4.49, 15.97, 0.69], [3.0, 9.46, 1.34], [0.03, 9.38, 1.38], [3.02, 9.38, 23.81], [0.0, 9.46, 23.84], [1.49, 15.97, 24.5], [5.97, 13.43, 25.17], [4.51, 8.87, 0.07], [3.05, 2.56, 0.81], [1.46, 4.84, 1.36], [4.5, 5.07, 1.37], [1.5, 5.07, 23.82], [4.45, 4.84, 23.83], [0.05, 2.56, 24.38], [1.52, 8.87, 25.12], [4.51, 17.85, 0.07], [3.05, 11.54, 0.81], [1.46, 13.82, 1.36], [4.5, 14.05, 1.37], [1.5, 14.05, 23.82], [4.45, 13.82, 23.83], [0.05, 11.54, 24.38], [1.52, 17.85, 25.12], [1.55, 2.98, 2.08], [4.43, 3.0, 2.08], [2.97, 5.49, 2.76], [0.01, 5.47, 2.76], [4.49, 7.98, 3.49], [1.5, 7.98, 3.49], [3.0, 1.5, 4.17], [0.01, 1.49, 4.17], [1.48, 3.99, 4.88], [4.5, 3.98, 4.9], [2.99, 6.48, 5.6], [0.0, 6.48, 5.6], [1.5, -0.01, 6.3], [4.49, -0.0, 6.29], [2.99, 2.5, 7.0], [-0.0, 2.49, 6.99], [4.49, 5.0, 7.71], [1.5, 4.99, 7.68], [3.0, 7.48, 8.43], [5.99, 7.48, 8.45], [1.5, 1.0, 9.1], [4.48, 1.01, 9.11], [3.01, 3.5, 9.88], [0.01, 3.5, 9.82], [4.49, 5.98, 10.43], [1.43, 5.97, 10.52], [3.01, 8.51, 11.22], [5.99, 8.59, 11.22], [4.5, 1.97, 13.3], [-0.0, 4.54, 12.58], [3.02, 4.53, 12.61], [1.48, 2.04, 13.29], [3.0, 8.52, 13.92], [5.98, 8.61, 13.96], [4.42, 5.99, 14.68], [1.58, 5.99, 14.68], [3.0, 3.51, 15.39], [5.98, 3.49, 15.38], [1.49, 0.99, 16.08], [4.49, 0.99, 16.08], [3.0, 7.49, 16.76], [6.0, 7.48, 16.74], [4.5, 4.99, 17.49], [1.5, 4.99, 17.5], [2.99, 2.49, 18.19], [5.99, 2.49, 18.2], [4.48, -0.0, 18.88], [1.5, -0.0, 18.87], [3.0, 6.48, 19.6], [5.99, 6.48, 19.59], [1.51, 3.98, 20.3], [4.48, 3.99, 20.3], [3.0, 1.49, 21.02], [0.0, 1.49, 21.02], [4.49, 7.98, 21.7], [1.5, 7.98, 21.7], [3.0, 5.47, 22.43], [5.96, 5.49, 22.43], [1.44, 3.0, 23.1], [4.55, 2.98, 23.11], [1.55, 11.96, 2.07], [4.43, 11.98, 2.09], [2.96, 14.47, 2.76], [0.01, 14.45, 2.77], [4.49, 16.96, 3.49], [1.5, 16.96, 3.5], [2.99, 10.47, 4.17], [0.01, 10.47, 4.18], [1.48, 12.96, 4.89], [4.5, 12.96, 4.9], [2.99, 15.46, 5.6], [0.0, 15.46, 5.61], [1.5, 8.98, 6.31], [4.49, 8.98, 6.31], [2.99, 11.47, 6.99], [0.0, 11.48, 7.0], [4.48, 13.97, 7.69], [1.51, 13.97, 7.73], [2.98, 16.46, 8.45], [5.98, 16.46, 8.43], [1.49, 9.96, 9.11], [4.5, 9.97, 9.1], [2.99, 12.48, 9.81], [-0.03, 12.46, 9.84], [4.54, 14.97, 10.52], [1.51, 14.95, 10.59], [2.98, 17.6, 11.25], [5.97, 17.46, 11.26], [4.51, 10.98, 11.92], [0.05, 13.41, 12.59], [2.96, 13.53, 12.59], [1.48, 10.94, 11.93], [2.97, 17.48, 13.94], [5.98, 17.53, 13.96], [4.5, 14.95, 14.75], [1.49, 14.93, 14.61], [3.0, 12.45, 15.31], [5.97, 12.51, 15.35], [1.51, 9.97, 16.08], [4.48, 9.98, 16.08], [2.98, 16.45, 16.74], [5.98, 16.46, 16.76], [4.49, 13.97, 17.48], [1.49, 13.97, 17.47], [3.0, 11.48, 18.18], [5.98, 11.47, 18.2], [4.49, 8.97, 18.9], [1.5, 8.98, 18.9], [2.99, 15.46, 19.58], [5.98, 15.46, 19.59], [1.51, 12.96, 20.29], [4.48, 12.96, 20.3], [3.0, 10.48, 21.02], [0.0, 10.47, 21.02], [4.49, 16.96, 21.7], [1.5, 16.96, 21.7], [3.0, 14.45, 22.42], [5.96, 14.47, 22.43], [1.44, 11.98, 23.11], [4.54, 11.96, 23.12], [5.93, 7.44, 2.14], [3.06, 7.5, 2.14], [1.48, 0.99, 2.69], [4.52, 1.01, 2.73], [5.98, 3.47, 3.42], [3.0, 3.52, 3.54], [1.49, 5.98, 4.16], [4.49, 5.97, 4.2], [0.0, 8.48, 4.88], [2.99, 8.47, 4.89], [4.49, 2.0, 5.6], [1.49, 1.99, 5.58], [0.01, 4.48, 6.29], [2.98, 4.5, 6.3], [1.5, 6.99, 7.01], [4.5, 6.98, 7.03], [0.03, 0.5, 7.72], [2.99, 0.48, 7.71], [4.5, 3.03, 8.44], [1.5, 3.02, 8.41], [-0.02, 5.45, 9.06], [2.94, 5.48, 9.14], [4.48, 7.89, 9.91], [1.53, 7.95, 9.88], [6.06, 1.46, 10.46], [2.98, 1.51, 10.35], [1.53, 4.11, 11.24], [4.52, 4.26, 11.22], [4.46, 0.12, 12.67], [1.47, 0.2, 12.64], [3.01, 6.4, 13.43], [4.55, 3.96, 13.94], [1.48, 3.96, 13.98], [2.98, 1.56, 14.67], [0.09, 1.55, 14.75], [4.54, 8.0, 15.28], [1.46, 7.99, 15.29], [0.08, 5.51, 16.04], [3.0, 5.47, 16.15], [4.5, 3.0, 16.78], [1.48, 3.02, 16.79], [6.02, 0.49, 17.46], [2.99, 0.51, 17.46], [1.49, 6.98, 18.18], [4.5, 6.99, 18.18], [5.98, 4.51, 18.86], [3.0, 4.48, 18.9], [1.5, 1.98, 19.61], [4.49, 1.98, 19.61], [5.98, 8.48, 20.28], [3.0, 8.48, 20.31], [1.49, 5.96, 21.02], [4.48, 5.98, 21.04], [6.0, 3.52, 21.64], [2.98, 3.47, 21.77], [1.53, 1.02, 22.45], [4.47, 1.0, 22.49], [0.06, 7.5, 23.05], [2.94, 7.45, 23.05], [5.93, 16.43, 2.14], [3.05, 16.48, 2.14], [1.48, 9.98, 2.7], [4.52, 10.0, 2.74], [5.98, 12.45, 3.42], [2.99, 12.51, 3.54], [1.49, 14.96, 4.17], [4.48, 14.94, 4.17], [0.0, 17.45, 4.88], [2.99, 17.46, 4.91], [4.49, 10.96, 5.58], [1.5, 10.96, 5.59], [-0.0, 13.45, 6.27], [2.99, 13.48, 6.33], [1.5, 15.95, 7.04], [4.49, 15.96, 7.01], [-0.04, 9.48, 7.7], [3.0, 9.49, 7.73], [4.48, 11.98, 8.4], [1.5, 11.99, 8.42], [0.05, 14.48, 9.15], [3.05, 14.5, 9.18], [4.46, 16.98, 9.89], [1.47, 16.93, 9.96], [5.9, 10.52, 10.42], [3.0, 10.52, 10.54], [4.49, 12.89, 11.22], [1.44, 12.86, 11.2], [5.94, 15.39, 11.78], [4.52, 9.1, 12.52], [1.5, 9.08, 12.54], [1.97, 15.19, 12.54], [4.49, 13.21, 13.98], [1.46, 13.02, 14.0], [2.99, 10.43, 14.82], [-0.1, 10.49, 14.74], [4.47, 16.86, 15.28], [1.5, 16.88, 15.24], [-0.05, 14.48, 16.0], [2.98, 14.44, 16.07], [4.48, 12.0, 16.75], [1.51, 11.99, 16.76], [5.96, 9.47, 17.46], [3.0, 9.46, 17.51], [1.51, 15.96, 18.15], [4.48, 15.96, 18.16], [5.99, 13.48, 18.88], [2.99, 13.45, 18.93], [1.49, 10.98, 19.6], [4.5, 10.97, 19.59], [5.98, 17.45, 20.29], [2.99, 17.44, 20.31], [1.49, 14.94, 20.99], [4.48, 14.96, 21.01], [5.98, 12.5, 21.65], [2.99, 12.44, 21.78], [1.53, 9.99, 22.46], [4.47, 9.97, 22.49], [0.06, 16.48, 23.05], [2.94, 16.42, 23.05]]}, "run_times": ["search for forms and paths on the learned potential PET-MAD (271 atoms): 14,308 s on 16 vCPUs (AMD EPYC).", "r²SCAN relaxations of forms, paths and saddles in the DFT code, 21 runs (271 atoms): 21 to 163 s each on one H100.", "force constants on the learned potential PET-MAD, from which DFT's optimiser starts, 18 runs (271 atoms): 77 to 431 s each on 8 vCPUs (AMD EPYC, Intel Xeon).", "search for forms and paths on the learned potential PET-MAD, 16 runs (127 to 271 atoms): 3 to 2,618 s each on 8 vCPUs (AMD EPYC, Intel Xeon).", "r²SCAN single point, with a search for lower electronic states, in the DFT code, 24 runs (271 to 272 atoms): 73 to 139 s each on one H100.", "PBEsol stresses of the perfect crystal, for its lattice, in the DFT code (2 atoms): 5 s on 16 vCPUs (AMD EPYC).", "PBEsol single point, with a search for lower electronic states, in the DFT code, 5 runs (271 to 272 atoms): 41 to 46 s each on one H100.", "RPBE stresses of the perfect crystal, for its lattice, in the DFT code (2 atoms): 5 s on 16 vCPUs (AMD EPYC).", "RPBE single point, with a search for lower electronic states, in the DFT code, 5 runs (271 to 272 atoms): 41 to 46 s each on one H100.", "r²SCAN relaxations of forms, paths and saddles in the DFT code, 2 runs (127 atoms): 527 to 565 s each on 8 vCPUs (AMD EPYC).", "r²SCAN single point, with a search for lower electronic states, in the DFT code, 3 runs (127 to 128 atoms): 272 to 316 s each on 16 vCPUs (AMD EPYC).", "PBEsol single point, with a search for lower electronic states, in the DFT code, 2 runs (127 atoms): 18 to 22 s each on one H200.", "RPBE single point, with a search for lower electronic states, in the DFT code, 2 runs (127 atoms): 20 to 22 s each on one H200.", "PBEsol single point, with a search for lower electronic states, in the DFT code (128 atoms): 151 s on 16 vCPUs (AMD EPYC).", "RPBE single point, with a search for lower electronic states, in the DFT code (128 atoms): 141 s on 16 vCPUs (AMD EPYC)."]}